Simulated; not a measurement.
{"material": "CaZr₀.₇₅Sn₀.₂₅O₃/BaTiO₃ on BaTiO₃(001)", "family": "junctions of perovskite oxides", "design": {"substrate": "BaTiO3", "face": "001", "first": "CaZr0.75Sn0.25O3", "second": "BaTiO3"}, "junction": "CaZr₀.₇₅Sn₀.₂₅O₃/BaTiO₃ on BaTiO₃(001)", "structure": "perovskite", "substrate": "BaTiO₃", "face": "(001)", "method": {"program": "dft", "version": "0.2.0 for most permittivities and relaxations of superlattices", "settings": "PAW at 520 eV. Each layer is relaxed in r²SCAN as a strained bulk crystal. Its band edges are those of a dielectric-dependent hybrid, which is PBE0 with its share of exact exchange set once to the inverse of the layer's electronic permittivity in r²SCAN. r²SCAN adds the shifts from a finer k-mesh and from spin–orbit coupling. The potentials at the atoms of an r²SCAN superlattice line up the two layers, whose middles are held while the interfaces relax, and the barriers are the mean of its two interfaces'."}, "check_against_measurements": {"summary": "The barrier for holes was compared with five measured junctions (Schafranek et al., 2011; Treske et al., 2015; Baniecki et al., 2017; Kim et al., 2019; Hoffmann et al., 2026), which are too few for a verdict. Two of the five are photoemission values that their authors think 0.3 and 0.4 eV too small, and two more junctions were left out since laboratories disagree. Its mean error was 0.58 eV in a value, more than the measured values' mean size of 0.34 eV, and 0.43 eV in a change between two junctions, which beats predicting no change (0.73 eV) only through one of the five. Two barriers calculated as 1.1 eV were measured as 0.16 and 0.30 eV, and one calculated as −0.54 eV as 0.15 eV. HSE06, which hadn't been chosen beforehand, did better on the same five, with 0.37 eV in a value and 0.16 eV in a change. The barrier for electrons did worse than predicting no change, with a mean error of 1.2 eV on six junctions, whose values were derived from valence offsets and gaps, or from tunnelling fits that their authors call underestimates (Kim et al., 2017 and 2019; Cho et al., 2021). Alloys and the gaps are unchecked.", "properties": {"barrier for holes": {"bar": "missed, with too few cases, an error in a change of 0.43 eV, against a bar of 0.35 and 0.73 for predicting no change, and an error in a value of 0.58 eV, against a bar of 0.17", "least_change_taken_as_resolved": "0.75 eV"}}, "failed": {"barrier for electrons": "an error in a change of 0.83 eV, against a bar of 0.13 and 0.27 for predicting no change"}}, "warnings": "An alloy is one small ordered cell, the interfaces are undoped, and the atoms don't vibrate. Whether a layer could be grown, or would relax its strain, separate or take another structure, is untested. Each bulk layer keeps a centre of inversion, so a ferroelectric is calculated unpolarised. The superlattice's free planes can polarise. In five junctions with a titanate, barring their moves in the plane changed the r²SCAN line-up by up to 0.05 eV. Relaxed in the DFT code's r²SCAN, eleven alloys' lattice constants lay from 0.1% below to 0.8% above the interpolated ones, so an alloy's strains can be out by that much. Two B cations in equal amounts are in rock-salt order, whose gap may be far from a random alloy's. The layers share an AO plane at one interface and a BO₂ plane at the other, and the barriers are the mean of the two. Those planes leave no charge even where the cations' valences differ, so any electron gas is left out.", "definitions": "The barrier for electrons is the second layer's conduction edge less the first's, and that for holes is the first's valence edge less the second's. Of the four methods, the last is the result, and the only one that the check against measurements speaks of. The substrate only sets the lattice in the plane. Strain is positive under tension, against a lattice that in an alloy is interpolated linearly between calculated ones.", "barriers_from_the_first_layer_into_the_second_eV": {"r²SCAN": {"electrons": -2.16, "holes": -0.424}, "HSE06": {"electrons": -2.145, "holes": -0.463}, "dielectric-dependent hybrid": {"electrons": -2.392, "holes": -0.897}, "that hybrid with spin–orbit coupling": {"electrons": -2.405, "holes": -0.898}}, "calculated_alignment": "straddling (type I)", "layers": [{"material": "CaZr₀.₇₅Sn₀.₂₅O₃", "is_an_ordered_model_of_an_alloy": true, "strains_along_the_cell_vectors_in_the_plane_percent": [-0.05, -0.05], "principal_strains_in_the_plane_percent": [-0.05, -0.05], "strain_along_the_growth_percent": 0.02, "mean_bonds_A": {"Zr–O": 2.095, "Sn–O": 2.07}, "mean_B_O_B_angles_degrees": {"in the plane": 146.6, "across the plane": 145.1}, "electronic_permittivity_r2scan": 4.15, "share_of_exact_exchange": 0.241, "orbitals_of_the_edges_r2scan": {"valence": {"O 2p": 0.988, "Zr 4p": 0.01}, "conduction": {"O 2s": 0.085, "O 2p": 0.111, "Zr 5s": 0.01, "Zr 4d": 0.515, "Sn 5s": 0.277}}, "gap_eV": {"r²SCAN": 4.757, "HSE06": 5.829, "dielectric-dependent hybrid": 6.493, "that hybrid with spin–orbit coupling": 6.49}, "structure_before_relaxing_A": {"symbols": ["O", "O", "O", "O", "O", "O", "O", "O", "O", "O", "O", "O", "Zr", "Zr", "Zr", "Sn", "Ca", "Ca", "Ca", "Ca"], "cell": [[5.649, 0.0, 0.0], [0.0, 5.649, 0.0], [0.0, 0.0, 7.995547]], "positions": [[1.271025, 1.553475, -0.199892], [4.095525, 1.271025, 0.199892], [1.553475, 4.377975, -0.199892], [4.377975, 4.095525, 0.199892], [0.282445, 0.0, 1.998887], [2.542055, 2.8245, 1.998887], [1.271025, 1.553475, 4.197665], [4.095525, 1.271025, 3.797881], [1.553475, 4.377975, 4.197665], [4.377975, 4.095525, 3.797881], [-0.282445, 0.0, 5.99666], [3.106945, 2.8245, 5.99666], [0.0, 0.0, 0.0], [2.8245, 2.8245, 0.0], [0.0, 0.0, 3.997773], [2.8245, 2.8245, 3.997773], [2.8245, 0.0, 1.998887], [0.0, 2.8245, 1.998887], [2.8245, 0.0, 5.99666], [0.0, 2.8245, 5.99666]]}, "structure_after_relaxing_A": {"symbols": ["O", "O", "O", "O", "O", "O", "O", "O", "O", "O", "O", "O", "Zr", "Zr", "Zr", "Sn", "Ca", "Ca", "Ca", "Ca"], "cell": [[5.649, 0.0, 0.0], [0.0, 5.649, 0.0], [0.012312, 0.028138, 7.994928]], "positions": [[1.120725, 1.742406, 7.554569], [3.934995, 1.114411, 0.443408], [1.726317, 4.562727, 7.55152], [4.540587, 3.934733, 0.440359], [0.592456, 0.229309, 2.001356], [2.237491, 3.047845, 2.017351], [1.161167, 1.701616, 4.444737], [3.957767, 1.166215, 3.563147], [1.703544, 4.510923, 4.431781], [4.500145, 3.975522, 3.550191], [5.068856, -0.201171, 5.993572], [3.423821, 2.629293, 5.977577], [0.0, -0.0, 0.0], [2.8245, 2.8245, -0.0], [0.006156, 0.014069, 3.997464], [2.830656, 2.838569, 3.997464], [2.882653, -0.257842, 2.023883], [-0.0618, 2.573742, 2.008405], [2.778659, 0.28598, 5.971045], [0.074111, 3.103396, 5.986523]]}}, {"material": "BaTiO₃", "is_an_ordered_model_of_an_alloy": false, "strains_along_the_cell_vectors_in_the_plane_percent": [0.0, 0.0], "principal_strains_in_the_plane_percent": [0.0, 0.0], "strain_along_the_growth_percent": -0.01, "mean_bonds_A": {"Ti–O": 1.997}, "mean_B_O_B_angles_degrees": {"in the plane": 180.0, "across the plane": 180.0}, "electronic_permittivity_r2scan": 6.04, "share_of_exact_exchange": 0.165, "orbitals_of_the_edges_r2scan": {"valence": {"O 2p": 1.0}, "conduction": {"Ti 3d": 1.0}}, "gap_eV": {"r²SCAN": 2.173, "HSE06": 3.222, "dielectric-dependent hybrid": 3.203, "that hybrid with spin–orbit coupling": 3.187}, "structure_before_relaxing_A": {"symbols": ["O", "O", "O", "O", "O", "O", "O", "O", "O", "O", "O", "O", "Ti", "Ti", "Ti", "Ti", "Ba", "Ba", "Ba", "Ba"], "cell": [[5.649, 0.0, 0.0], [0.0, 5.649, 0.0], [0.0, 0.0, 7.988]], "positions": [[1.271025, 1.553475, -0.199722], [4.095525, 1.271025, 0.199722], [1.553475, 4.377975, -0.199722], [4.377975, 4.095525, 0.199722], [0.282418, 0.0, 1.997], [2.542082, 2.8245, 1.997], [1.271025, 1.553475, 4.193722], [4.095525, 1.271025, 3.794278], [1.553475, 4.377975, 4.193722], [4.377975, 4.095525, 3.794278], [-0.282418, 0.0, 5.991], [3.106918, 2.8245, 5.991], [0.0, 0.0, 0.0], [2.8245, 2.8245, 0.0], [0.0, 0.0, 3.994], [2.8245, 2.8245, 3.994], [2.8245, 0.0, 1.997], [0.0, 2.8245, 1.997], [2.8245, 0.0, 5.991], [0.0, 2.8245, 5.991]]}, "structure_after_relaxing_A": {"symbols": ["O", "O", "O", "O", "O", "O", "O", "O", "O", "O", "O", "O", "Ti", "Ti", "Ti", "Ti", "Ba", "Ba", "Ba", "Ba"], "cell": [[5.649, 0.0, 0.0], [0.0, 5.649, 0.0], [0.0, 0.0, 7.987592]], "positions": [[1.412402, 1.412211, 7.987475], [4.236902, 1.412289, 0.000116], [1.412098, 4.236711, 7.987475], [4.236598, 4.236789, 0.000116], [0.000198, -4.3e-05, 1.996898], [2.824302, 2.824457, 1.996898], [1.412402, 1.412211, 3.993912], [4.236902, 1.412289, 3.99368], [1.412098, 4.236711, 3.993912], [4.236598, 4.236789, 3.99368], [5.648802, 4.3e-05, 5.990694], [2.824698, 2.824543, 5.990694], [0.0, 0.0, -0.0], [2.8245, 2.8245, -0.0], [-0.0, 0.0, 3.993796], [2.8245, 2.8245, 3.993796], [2.824537, -9e-06, 1.996898], [-3.7e-05, 2.824491, 1.996898], [2.824463, 9e-06, 5.990694], [3.7e-05, 2.824509, 5.990694]]}}], "superlattice": {"thicknesses_A": {"BaTiO₃": 22.0, "CaZr₀.₇₅Sn₀.₂₅O₃": 26.0}, "atoms_held": [1, 3, 6, 8, 11, 14, 17, 20, 23, 26, 29, 31, 34, 36, 39, 42, 45, 48, 51, 53, 56, 59, 63, 66, 70, 73, 76, 79, 82, 85, 89, 92, 95, 98, 102, 105, 108, 111, 115, 118], "structure_before_relaxing_A": {"symbols": ["O", "O", "O", "O", "O", "O", "O", "O", "O", "O", "O", "O", "O", "O", "O", "O", "O", "O", "O", "O", "O", "O", "O", "O", "O", "O", "O", "O", "O", "O", "O", "O", "O", "Ti", "Ti", "Ti", "Ti", "Ti", "Ti", "Ti", "Ti", "Ti", "Ti", "Ti", "Ba", "Ba", "Ba", "Ba", "Ba", "Ba", "Ba", "Ba", "Ba", "Ba", "Ba", "O", "O", "O", "O", "O", "O", "O", "O", "O", "O", "O", "O", "O", "O", "O", "O", "O", "O", "O", "O", "O", "O", "O", "O", "O", "O", "O", "O", "O", "O", "O", "O", "O", "O", "O", "O", "O", "O", "O", "Zr", "Zr", "Zr", "Zr", "Zr", "Zr", "Zr", "Zr", "Zr", "Zr", "Sn", "Sn", "Sn", "Ca", "Ca", "Ca", "Ca", "Ca", "Ca", "Ca", "Ca", "Ca", "Ca", "Ca", "Ca", "Ca"], "cell": [[5.649, 0.0, 0.0], [0.0, 5.649, 0.0], [0.040014, 0.091448, 47.949394]], "positions": [[1.452416, 1.50366, 47.949277], [1.412402, 1.412211, 7.987475], [1.412402, 1.412211, 15.975067], [4.236902, 1.412289, 7.987708], [4.236902, 1.412289, 15.9753], [1.452112, 4.32816, 47.949277], [1.412098, 4.236711, 7.987475], [1.412098, 4.236711, 15.975067], [4.236598, 4.236789, 7.987708], [4.236598, 4.236789, 15.9753], [5.649198, 5.648957, 1.996898], [5.649198, 5.648957, 9.98449], [5.649198, 5.648957, 17.972082], [2.824302, 2.824457, 1.996898], [2.824302, 2.824457, 9.98449], [2.824302, 2.824457, 17.972082], [1.412402, 1.412211, 3.993912], [1.412402, 1.412211, 11.981504], [1.412402, 1.412211, 19.969096], [4.236902, 1.412289, 3.99368], [4.236902, 1.412289, 11.981272], [4.236902, 1.412289, 19.968864], [1.412098, 4.236711, 3.993912], [1.412098, 4.236711, 11.981504], [1.412098, 4.236711, 19.969096], [4.236598, 4.236789, 3.99368], [4.236598, 4.236789, 11.981272], [4.236598, 4.236789, 19.968864], [5.648802, 5.649043, 5.990694], [5.648802, 5.649043, 13.978286], [2.824698, 2.824543, 5.990694], [2.824698, 2.824543, 13.978286], [2.824698, 2.824543, 21.965878], [-0.0, -0.0, 0.0], [5.649, 5.649, 7.987592], [5.649, 5.649, 15.975184], [2.8245, 2.8245, 7.987592], [2.8245, 2.8245, 15.975184], [5.649, 5.649, 3.993796], [5.649, 5.649, 11.981388], [5.649, 5.649, 19.96898], [2.8245, 2.8245, 3.993796], [2.8245, 2.8245, 11.981388], [2.8245, 2.8245, 19.96898], [2.824537, 5.648991, 1.996898], [2.824537, 5.648991, 9.98449], [2.824537, 5.648991, 17.972082], [5.648963, 2.824491, 1.996898], [5.648963, 2.824491, 9.98449], [5.648963, 2.824491, 17.972082], [2.824463, 5.649009, 5.990694], [2.824463, 5.649009, 13.978286], [5.649037, 2.824509, 5.990694], [5.649037, 2.824509, 13.978286], [5.649037, 2.824509, 21.965878], [1.111491, 1.721302, 23.524251], [1.123803, 1.74944, 31.519179], [1.136115, 1.777578, 39.514107], [3.938073, 1.121445, 24.408018], [3.950385, 1.149583, 32.402946], [3.962697, 1.177721, 40.397874], [3.934995, 1.114411, 0.443408], [1.717083, 4.541623, 23.521202], [1.729395, 4.569761, 31.51613], [1.741707, 4.597899, 39.511058], [4.543665, 3.941767, 24.404969], [4.555977, 3.969905, 32.399897], [4.568289, 3.998043, 40.394825], [4.540587, 3.934733, 0.440359], [0.595534, 0.236343, 25.965966], [0.607846, 0.264481, 33.960894], [0.620158, 0.292619, 41.955822], [2.240569, 3.054879, 25.981961], [2.252881, 3.083017, 33.976889], [2.265193, 3.111155, 41.971817], [1.164245, 1.70865, 28.409347], [1.176557, 1.736788, 36.404275], [1.188869, 1.764926, 44.399203], [3.960845, 1.173249, 27.527757], [3.973157, 1.201387, 35.522685], [3.985469, 1.229525, 43.517613], [1.706622, 4.517957, 28.396391], [1.718934, 4.546095, 36.391319], [1.731246, 4.574233, 44.386247], [4.503223, 3.982556, 27.514801], [4.515535, 4.010694, 35.509729], [4.527847, 4.038832, 43.504657], [5.059622, 5.426725, 21.963254], [5.071934, 5.454863, 29.958182], [5.084246, 5.483001, 37.95311], [5.096558, 5.511139, 45.948038], [3.426899, 2.636327, 29.942187], [3.439211, 2.664465, 37.937115], [3.451523, 2.692603, 45.932043], [5.652078, 5.656034, 23.96461], [5.66439, 5.684172, 31.959538], [5.676702, 5.71231, 39.954466], [2.827578, 2.831534, 23.96461], [2.83989, 2.859672, 31.959538], [2.852202, 2.88781, 39.954466], [2.8245, 2.8245, -0.0], [5.658234, 5.670103, 27.962074], [5.670546, 5.698241, 35.957002], [5.682858, 5.726379, 43.95193], [2.833734, 2.845603, 27.962074], [2.846046, 2.873741, 35.957002], [2.858358, 2.901879, 43.95193], [2.885731, 5.398192, 25.988493], [2.898043, 5.42633, 33.983421], [2.910355, 5.454468, 41.978349], [5.590278, 2.580776, 25.973015], [5.60259, 2.608914, 33.967943], [5.614902, 2.637052, 41.962871], [2.769425, 0.264876, 21.940727], [2.781737, 0.293014, 29.935655], [2.794049, 0.321152, 37.930583], [2.806361, 0.34929, 45.925511], [0.077189, 3.11043, 29.951133], [0.089501, 3.138568, 37.946061], [0.101813, 3.166706, 45.940989]]}, "structure_after_relaxing_A": {"symbols": ["O", "O", "O", "O", "O", "O", "O", "O", "O", "O", "O", "O", "O", "O", "O", "O", "O", "O", "O", "O", "O", "O", "O", "O", "O", "O", "O", "O", "O", "O", "O", "O", "O", "Ti", "Ti", "Ti", "Ti", "Ti", "Ti", "Ti", "Ti", "Ti", "Ti", "Ti", "Ba", "Ba", "Ba", "Ba", "Ba", "Ba", "Ba", "Ba", "Ba", "Ba", "Ba", "O", "O", "O", "O", "O", "O", "O", "O", "O", "O", "O", "O", "O", "O", "O", "O", "O", "O", "O", "O", "O", "O", "O", "O", "O", "O", "O", "O", "O", "O", "O", "O", "O", "O", "O", "O", "O", "O", "O", "Zr", "Zr", "Zr", "Zr", "Zr", "Zr", "Zr", "Zr", "Zr", "Zr", "Sn", "Sn", "Sn", "Ca", "Ca", "Ca", "Ca", "Ca", "Ca", "Ca", "Ca", "Ca", "Ca", "Ca", "Ca", "Ca"], "cell": [[5.649, 0.0, 0.0], [0.0, 5.649, 0.0], [0.040014, 0.091448, 47.949394]], "positions": [[1.260048, 1.595396, 47.59806], [1.412402, 1.412211, 7.987475], [1.420212, 1.466458, 15.970001], [4.236902, 1.412289, 7.987708], [4.211815, 1.468999, 15.989727], [1.567799, 4.516333, 47.574804], [1.412098, 4.236711, 7.987475], [1.388885, 4.289233, 15.959933], [4.236598, 4.236789, 7.987708], [4.249801, 4.289018, 15.980326], [5.742148, 5.654551, 2.01804], [5.649198, 5.648957, 9.98449], [5.668129, 5.631792, 17.964801], [2.732542, 2.832722, 2.016874], [2.824302, 2.824457, 9.98449], [2.774006, 2.839374, 17.967022], [1.439361, 1.440163, 4.031596], [1.412402, 1.412211, 11.981504], [1.395975, 1.327713, 20.033401], [4.212153, 1.458177, 3.97305], [4.236902, 1.412289, 11.981272], [4.23841, 1.376493, 19.863653], [1.389079, 4.259444, 4.029779], [1.412098, 4.236711, 11.981504], [1.450781, 4.224786, 20.075841], [4.252171, 4.278119, 3.970534], [4.236598, 4.236789, 11.981272], [4.176459, 4.221018, 19.947531], [5.639131, 5.65625, 6.013823], [5.648802, 5.649043, 13.978286], [2.834469, 2.832524, 5.999712], [2.824698, 2.824543, 13.978286], [2.954142, 2.596965, 21.883674], [-0.088478, 0.030984, -0.150228], [5.649, 5.649, 7.987592], [5.647348, 5.553049, 15.971689], [2.8245, 2.8245, 7.987592], [2.815271, 2.732406, 15.974566], [5.660404, 5.530682, 3.959161], [5.649, 5.649, 11.981388], [5.623214, 5.765254, 19.969164], [2.809595, 2.710857, 4.022989], [2.8245, 2.8245, 11.981388], [2.837404, 2.936971, 19.978099], [2.819684, 5.610044, 2.032894], [2.824537, 5.648991, 9.98449], [2.80949, 5.653346, 17.95132], [5.637863, 2.769248, 2.035055], [5.648963, 2.824491, 9.98449], [5.64316, 2.830249, 17.956166], [2.828228, 5.624678, 6.011066], [2.824463, 5.649009, 13.978286], [5.644183, 2.802158, 6.011099], [5.649037, 2.824509, 13.978286], [5.658809, 2.89587, 21.881697], [1.081359, 1.803307, 23.904735], [1.123803, 1.74944, 31.519179], [1.141357, 1.780179, 39.501686], [4.013311, 1.185693, 24.338633], [3.950385, 1.149583, 32.402946], [3.971423, 1.195833, 40.397648], [4.123225, 1.191979, 0.082975], [1.860493, 4.662327, 23.535879], [1.729395, 4.569761, 31.51613], [1.737103, 4.602068, 39.499469], [4.560559, 3.989691, 24.376282], [4.555977, 3.969905, 32.399897], [4.559574, 4.017043, 40.402023], [4.467855, 4.092986, 0.077845], [0.612388, 0.153065, 26.00187], [0.607846, 0.264481, 33.960894], [0.637828, 0.315119, 41.944302], [2.291469, 3.112063, 26.017338], [2.252881, 3.083017, 33.976889], [2.245963, 3.132296, 41.950833], [1.195322, 1.707194, 28.40366], [1.176557, 1.736788, 36.404275], [1.155781, 1.814019, 44.384025], [3.991397, 1.187513, 27.51266], [3.973157, 1.201387, 35.522685], [3.989441, 1.254007, 43.493858], [1.713322, 4.507298, 28.453334], [1.718934, 4.546095, 36.391319], [1.752403, 4.618747, 44.366114], [4.532516, 3.982215, 27.540695], [4.515535, 4.010694, 35.509729], [4.518148, 4.071966, 43.507863], [5.336934, 5.676139, 21.899819], [5.068527, 5.457967, 29.970206], [5.084246, 5.483001, 37.95311], [5.20504, 5.599083, 45.94928], [3.448259, 2.627549, 29.956378], [3.439211, 2.664465, 37.937115], [3.392951, 2.723886, 45.865286], [5.746903, 5.642118, 24.002804], [5.66439, 5.684172, 31.959538], [5.67838, 5.721927, 39.944731], [2.816885, 2.837294, 24.024664], [2.83989, 2.859672, 31.959538], [2.850491, 2.896834, 39.942159], [2.832915, 2.868006, -0.095709], [5.679705, 5.667138, 27.984527], [5.670546, 5.698241, 35.957002], [5.700478, 5.744109, 43.920291], [2.864882, 2.860701, 27.985152], [2.846046, 2.873741, 35.957002], [2.834057, 2.915591, 43.910689], [2.94117, 5.43611, 25.944683], [2.898043, 5.42633, 33.983421], [2.923631, 5.466349, 41.971606], [5.633787, 2.577298, 25.972831], [5.60259, 2.608914, 33.967943], [5.597962, 2.650066, 41.966276], [2.896667, 0.151642, 21.705366], [2.788678, 0.296808, 29.949503], [2.794049, 0.321152, 37.930583], [2.803317, 0.330624, 45.975121], [0.094919, 3.113873, 29.945188], [0.089501, 3.138568, 37.946061], [0.059915, 3.147349, 46.003867]]}}, "run_times": ["r²SCAN relaxation of a strained layer in the DFT code, 4 runs (20 atoms): 22 to 67 s each on 16 vCPUs (AMD EPYC).", "r²SCAN bands and permittivity of a strained layer in the DFT code, 2 runs (20 atoms): 96 to 106 s each on 16 vCPUs (AMD EPYC, Intel Xeon).", "r²SCAN, HSE06, dielectric-dependent hybrid and spin–orbit levels of a strained layer in the DFT code, 2 runs (20 atoms): 122 to 253 s each on 16 vCPUs (AMD EPYC, Intel Xeon).", "r²SCAN relaxation of the superlattice (120 atoms): 491 s on 16 vCPUs (AMD EPYC)."]}